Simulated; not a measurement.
{"formula": "Y2W3O12", "space_group": "Pbcn", "property": "point defect", "of": {"defect": "Zr on Y's site"}, "method": {"name": "r²SCAN supercell at one k-point, searched from several starting structures in PBEsol, corrected for its size, and set against HSE06's band edges", "program": "VASP 6.6.1, with our DFT code for the band edges and the permittivity, and pydefect 0.10.1 for the correction", "known_error": "Twenty donors' levels were 0.15 eV from measured ones on average, but the seven deeper than 0.1 eV were 0.4 off and the worst 1.4; formation energies were 0.5 eV off for Schottky and Frenkel pairs, nearly all in halides, and a like calculation of neutral oxygen vacancies was 0.8 eV off."}, "notes": ["Charges from +1 to −3 were calculated, in a supercell of 68 atoms whose images lie 10.1 Å apart. There, at one mean-value k-point, away from Γ, VASP relaxed 18 defect structures with PBEsol, and then, with r²SCAN, the best at each charge that the defect held. A relaxation stops, often at its first step in the second functional, once it is predicted to gain under 4 meV more in the first or 8 meV in the second, and that gain is counted. One that runs out of steps may have up to 50 meV left. The size correction (after Kumagai and Oba) uses a static permittivity of 5.9 to 6.3 by axis.", "Where Zr has a partly filled d or f shell, its levels are less sure, since r²SCAN misplaces such a shell.", "The remaining notes are on the crystal's structure and ground state.", "A real form can lie above another if it is made at high pressure or temperature. DFT can also misrank two forms, as r²SCAN puts rutile above anatase, and hcp Co above bcc.", "In a wide-gap oxide of Ti, V, Nb, Ta, Mo or W, the gap in r²SCAN is typically 0 to 15% below the measured edge of absorption, by our tests."], "caution": "Some of these results are doubtful; see the notes after them.", "values": {"host_band_gap_eV": 6.16, "stable_charges": [1, 0, -1], "transition_levels": [{"charges": "+1/0", "above_valence_band_eV": 5.08, "below_conduction_band_eV": 1.08}, {"charges": "0/-1", "above_valence_band_eV": 5.7, "below_conduction_band_eV": 0.46}], "formation_energy_with_fermi_level_at_valence_band_top_eV": {"+1": -3.21, "0": 1.87, "-1": 7.57}, "formation_energy_with_fermi_level_in_mid_gap_eV": -0.13, "growth_for_these_energies": {"favours_the_defect": "most", "chemical_potentials_from_elements_at_0_K_eV": {"Zr": -6.32, "Y": -6.63}, "in_equilibrium_with": ["solid Y₂WO₆ from the Materials Project", "solid W₉O₂₆ (structure by analogy)", "solid ZrO₂ from the Materials Project"]}, "unpaired_electrons": {"+1": 0, "0": 1, "-1": 2}, "capture_of_a_carrier": {"charge_before": 0, "captures": "hole", "zero_phonon_line_eV": 5.08, "relaxation_energy_eV": 0.44, "mean_phonon_energy_meV": 98, "huang_rhys_factor": 4.5, "classical_barrier_to_nonradiative_capture_eV": 12.25, "emission_peak_if_radiative_eV": 4.64, "emission_width_at_300_K_eV": 0.5}}, "structure": {"cell": {"a": 14.05, "b": 10.05, "c": 10.158}, "sites": [["Y", "8d", 0.1179, 0.2508, 0.032], ["W", "4c", 0, 0.5256, 0.25], ["W", "8d", 0.143, 0.1085, 0.3844], ["O", "8d", 0.0329, 0.1802, 0.431], ["O", "8d", 0.0616, 0.3727, 0.8646], ["O", "8d", 0.0831, 0.4232, 0.1662], ["O", "8d", 0.139, 0.0658, 0.9121], ["O", "8d", 0.1627, 0.1394, 0.2145], ["O", "8d", 0.236, 0.18, 0.4794]], "relaxed_in": "r²SCAN", "starting_structure": "a calculated one from the Materials Project"}, "ground_state": {"method": "r²SCAN", "program": "our DFT code", "energy_above_hull_meV_per_atom": 17, "magnetic_order": "none"}, "notes_on_the_results": {"notes": ["Aligned by the mean electrostatic potential, HSE06's valence-band top lies 0.71 eV below r²SCAN's, and its conduction-band bottom 0.42 eV above r²SCAN's, whose gap is 5.02 eV with the supercell's settings. These values leave out spin–orbit coupling, which narrows the ground state's gap by 0.02 eV. Unless it is said below, a deep level stays put while those edges move, so its depth changes by that edge's shift.", "At a charge of +1, it has 6 O at 2.08 to 2.12 Å, where Y had 6 O at 2.23 to 2.27 Å. At a charge of 0, with one unpaired electron, it has 6 O at 2.10 to 2.14 Å, where Y had 6 O at 2.23 to 2.27 Å. At a charge of −1, with two unpaired electrons and 62% of the atoms' spin on one Zr and four W, it has 6 O at 2.10 to 2.15 Å, where Y had 6 O at 2.23 to 2.27 Å.", "At a charge of 0 the defect can capture a hole from the valence-band top, which frees 5.08 eV. The atoms then move, by 1.2 amu^½ Å in mass-weighted distance, and give 0.44 eV to phonons, so the emission peaks at 4.64 eV. Of that relaxation, 0.31 eV is the correction for the cell's size, mostly for the ions' polarisation beyond it. The motion and its forces are only those within the cell. By the forces that set off that motion, the phonons' mean energy is 98 meV, and so the Huang–Rhys factor is 4.5. That makes the band 0.49 eV wide at half its height in the cold, and 0.50 eV at 300 K. The two states' parabolas cross 12.3 eV up, which is the classical barrier to capture without light. Any error in HSE06's gap passes into these energies. Stiff modes rule the phonons' mean energy, so the Huang–Rhys factor is a lower bound. The hole is taken from its band's edge, though by this method it first traps itself in this crystal, by 0.67 eV, which would lower the zero-phonon line by as much. In our tests in GaN, this method's emission peaks were 0.15 to 0.9 eV too low.", "These numbers aren't settled, and are only for information. With the Fermi level at the valence-band top, the formation energy came out at 14.19 eV at a charge of −2.", "With the Fermi level at the valence-band top, the formation energy is 21.89 eV at a charge of −3. By these runs that charge is never stable, and in a larger cell the defect may not keep it.", "O₂ is taken as no richer than at 1000 K and 1 bar, and all else is at 0 K. With the Fermi level less than 3.21 eV above the valence-band top its energy is below zero, so it would form until it had pushed the Fermi level back.", "By this method, the last electron at a charge of −1 is bound hardly more deeply, if at all, than one that traps itself in the perfect crystal, which gains 0.78 eV with its self-interaction avoided. So it may belong or pass to the host, and that charge may not be stable. Each charge's spin was chosen in PBEsol, at a k-point that splits degenerate levels, so a higher one may be the true one. Only the nearest neighbours are listed, so longer bonds may be left out. In such a compound of W, HSE06's gap may be too wide as well as too narrow, and the levels' depths err with it. The edges' error also passes into the formation energies of charged states, and of those with a shallow or localised carrier.", "The remaining notes are on the crystal's structure and ground state.", "The crystal lies 17 meV per atom above another structure of this formula, one built by analogy in space group C2/c."]}, "run_times": {"this_property": ["Our DFT code, r²SCAN single point (68 atoms, 8 k-points): 15 s on 16 vCPUs (AMD EPYC).", "Our DFT code, HSE06 single point with band energies (68 atoms, 4 k-points, bands at 3 k-points): 12 min on 32 vCPUs (AMD EPYC).", "Our DFT code, r²SCAN single point with band energies (68 atoms, 18 k-points, bands at 4 k-points): 21 s on 16 vCPUs (AMD EPYC).", "Our DFT code, r²SCAN DFPT Γ-point phonons, permittivity and Born charges with their ground state (68 atoms, 8 k-points, further k-points of its own for the field's response): 7.8 min on 16 vCPUs (AMD EPYC).", "pydefect, finite-size charge corrections, 22 runs: 3 to 4 s each on 4 vCPUs (Intel Xeon), summing to 72 s.", "Its runs, timed or not, include those on the perfect crystal, and any on an element, but not those behind its hull of competing phases."]}}